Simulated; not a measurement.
{"formula": "SrO3", "space_group": "Aea2", "property": "Seebeck coefficient against doping and temperature", "of": {"carriers": "electrons"}, "method": {"name": "Boltzmann equation at a constant relaxation time, on r²SCAN's bands with spin–orbit coupling", "program": "The DFT code and BoltzTraP2 26.3.1", "known_error": "In our only tests with gaps over 1 eV in r²SCAN, on three oxides and TiCoSb, whose gaps reach 2.2 eV, it fell short of all 14 measured coefficients, typically by a third."}, "notes": ["BoltzTraP2 interpolated the bands from 128 k-points that symmetry leaves distinct, and misses further points near the edges by about 1 meV.", "Each mass is that of one parabolic band with as many electrons and the same conductivity or Seebeck coefficient.", "The values without an axis are for grains of all orientations side by side.", "While one sign of carrier conducts, the coefficient depends on how the relaxation time changes with energy, and not on its length. The second set of values has scattering in proportion to the density of states, which in doped crystals missed measurements by more, nearly always falling short, and sometimes had the wrong sign.", "Doping only moves the Fermi level in the static crystal's bands, which is crude at 10²¹ per cm³. Phonon drag and polarons are left out, and whether the crystal can be so doped or so heated isn't calculated.", "The remaining notes are on the crystal's structure and ground state.", "The gap in r²SCAN is typically 20 to 30% too narrow, by our tests."], "caution": "Some of these results are doubtful; see the notes after them.", "values": {"net_doping_per_cm3": [1e+18, 1e+19, 1e+20, 1e+21], "seebeck_coefficient_microvolt_per_K": {"300 K": [-526, -330, -150, -43], "600 K": [-626, -428, -238, -99], "900 K": [-698, -500, -307, -151]}, "seebeck_coefficient_with_scattering_by_density_of_states_microvolt_per_K": {"300 K": [-472, -277, -106, 4], "600 K": [-561, -364, -174, -17], "900 K": [-616, -418, -224, -52]}, "seebeck_coefficient_by_axis_microvolt_per_K": {"a": {"300 K": [-520, -323, -142, -18], "600 K": [-601, -404, -210, -46], "900 K": [-652, -454, -258, -84]}, "b": {"300 K": [-526, -330, -151, -40], "600 K": [-625, -427, -237, -89], "900 K": [-692, -494, -300, -139]}, "c": {"300 K": [-533, -337, -157, -61], "600 K": [-646, -448, -260, -137], "900 K": [-734, -537, -344, -188]}}, "conductivity_over_relaxation_time_1e18_per_ohm_m_s": {"300 K": [0.022, 0.22, 2.1, 16], "600 K": [0.02, 0.2, 1.9, 15], "900 K": [0.017, 0.17, 1.6, 13]}, "conductivity_over_relaxation_time_by_axis_1e18_per_ohm_m_s": {"a": {"300 K": [0.016, 0.16, 1.5, 8.2], "600 K": [0.013, 0.13, 1.2, 6.8], "900 K": [0.0094, 0.093, 0.88, 5.4]}, "b": {"300 K": [0.032, 0.32, 3.1, 25], "600 K": [0.029, 0.29, 2.8, 22], "900 K": [0.024, 0.24, 2.4, 19]}, "c": {"300 K": [0.017, 0.17, 1.7, 16], "600 K": [0.016, 0.16, 1.6, 16], "900 K": [0.016, 0.16, 1.6, 15]}}, "fermi_level_above_the_conduction_band_bottom_eV": {"300 K": [-0.09, -0.03, 0.05, 0.23], "600 K": [-0.25, -0.13, 0.0, 0.21], "900 K": [-0.43, -0.25, -0.07, 0.17]}, "conductivity_mass_in_electron_masses": {"300 K": [1.3, 1.3, 1.3, 1.7], "600 K": [1.4, 1.4, 1.5, 1.9], "900 K": [1.7, 1.7, 1.8, 2.1]}, "seebeck_mass_in_electron_masses": {"300 K": [1.3, 1.3, 1.3, 1.4], "600 K": [1.4, 1.4, 1.4, 1.8], "900 K": [1.6, 1.6, 1.7, 2.0]}, "highest_power_factor_over_relaxation_time_1e10_W_per_m_K2_s": {"300 K": 4.8, "600 K": 15, "900 K": 30}, "doping_at_that_power_factor_per_cm3": {"300 K": 1e+20, "600 K": 1e+21, "900 K": 1e+21}, "seebeck_coefficient_at_that_power_factor_microvolt_per_K": {"300 K": -131, "600 K": -99, "900 K": -151}, "with_a_coefficient_of_at_least_100_microvolt_per_K": {"highest_power_factor_over_relaxation_time_1e10_W_per_m_K2_s": {"600 K": 15}, "doping_at_that_power_factor_per_cm3": {"600 K": 1e+21}, "seebeck_coefficient_at_that_power_factor_microvolt_per_K": {"600 K": -101}}, "gap_of_these_bands_eV": 2.88}, "structure": {"cell": {"a": 5.862, "b": 6.533, "c": 5.952}, "sites": [["Sr", "4a", 0, 0, 0], ["O", "4a", 0, 0, 0.4729], ["O", "8b", 0.1199, 0.1432, 0.6168]], "relaxed_in": "r²SCAN", "starting_structure": "a calculated one, made by putting other elements into a structure from the Materials Project or the Crystallography Open Database and relaxing it with the learned potential PET-OMat"}, "ground_state": {"method": "r²SCAN", "program": "dft", "energy_above_hull_meV_per_atom": 71, "magnetic_order": "none"}, "notes_on_the_results": {"notes": ["The bands have a gap of 2.88 eV, against a gap of 2.88 eV without spin–orbit coupling.", "Within 0.3 eV of their bottom, the conduction bands have minima at the zone-boundary point k = (0, 1, 0) (one valley) and at the zone-boundary point k = (0.5, 1, 0) (one valley, 0.28 eV higher). Here k is in the reciprocal axes of the conventional cell. Valleys with a barrier of under 15 meV between them count as one.", "The highest power factor is sought among the dopings of 10¹⁷ to 10²¹ per cm³ that give the coefficient the carriers' own sign, and leave the Fermi level within 0.5 eV of the gap. At 600 and 900 K it is still rising at one of those limits. At 600 K its coefficient is under 100 μV/K in size, so the carriers' own conduction of heat would leave a poor thermoelectric."]}, "run_times": {"this_property": ["r²SCAN+SOC single point with band energies, 2 runs (8 atoms, 96 k-points): 14 s (bands at 68 k-points) and 22 s (bands at 80 k-points) on 16 vCPUs (Intel Xeon).", "BoltzTraP2, band interpolation and Boltzmann transport (8 atoms, 8 bands, 128 irreducible k-points): 5 s on 4 vCPUs (AMD EPYC).", "BoltzTraP2, band interpolation and search for valleys (8 atoms, 8 bands, 128 irreducible k-points): 2 s on 4 vCPUs (AMD EPYC).", "Together these used 10 vCPU-minutes."]}}